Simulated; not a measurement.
{"formula": "BaAu2P4", "space_group": "Fddd", "property": "large polarons", "method": {"name": "r²SCAN, by Fröhlich's model and Feynman's solution of it, from the band masses, the Born charges and the vibrations at Γ", "program": "dft", "known_error": "In our tests on six simple semiconductors and halides, the electrons' coupling lay within 20% of the value that follows from measurements in five (listed by Devreese, arXiv:cond-mat/0004497) and was half of it in CuCl (whose measured phonon we took from memory), and holes, edges of d or f bands and compounds of Pb, Bi or Po weren't tested."}, "notes": ["Spin–orbit coupling is left out. Where an edge is made of the levels of Au, other than s levels, it can change that carrier's mass severalfold, and the other values change with the mass.", "Masses are in electron masses, at the polar phonons' energy from each band edge, and α is the Fröhlich coupling. The model leaves out short-range forces, which can trap a carrier whatever its α.", "Here k is in the reciprocal vectors of the cell that is given."], "caution": "Some of these results are doubtful; see the notes after them.", "values": {"electron_frohlich_coupling": null, "electron_polaron_binding_meV": null, "electron_polaron_mass_m_e": null, "hole_frohlich_coupling": null, "hole_polaron_binding_meV": null, "hole_polaron_mass_m_e": null, "mean_longitudinal_polar_phonon_meV": null}, "structure": {"origin_choice": 2, "cell": {"a": 6.456, "b": 9.061, "c": 22.313}, "sites": [["Ba", "8a", 0.125, 0.125, 0.125], ["Au", "16g", 0.125, 0.125, 0.2892], ["P", "32h", 0.0638, 0.0116, 0.546]], "relaxed_in": "r²SCAN", "starting_structure": "a measured one from the Crystallography Open Database"}, "ground_state": {"method": "r²SCAN", "program": "dft", "energy_above_hull_meV_per_atom": 0, "magnetic_order": "none"}, "notes_on_the_results": {"notes": ["A polar vibration is so soft that the coupling depends on small errors in the forces. The lowest polar one lies at 21 cm⁻¹, and its kinetic energy is 67% Au and 25% P. Adding (2.5 meV)² to the square of each vibration's energy changes the coupling by more than our limit of 8%.", "ε∞ is 11.33 and ε₀ is 19.7, and 1/ε∞ − 1/ε₀, as a mean over directions, is 0.0379. The longitudinal polar modes that screen most lie between 4 and 17 meV. One mean stands for them only roughly. Of all this, only ε∞ counts as a value.", "Electrons, at a point near k = (0, 0.7, 0): the conductivity mass is 0.31, and α uses ⟨√m⟩² = 0.31. Summed over the polar modes, α is 0.83, and with a mean phonon of 10 meV the length √(ħ/2mω) is 35.3 Å. The polaron is bound by 8.2 meV, and its mass is 0.36. None of these numbers for the electrons counts as a value, since they rest on that soft vibration, and since in r²SCAN another valley at a point near k = (0.71, 0, 0), or a flat stretch of the band, lies within 0.05 eV of their edge, and the model leaves that out.", "Holes, at the zone-boundary point k = (0.5, 0.5, 0.5): the conductivity mass is 0.27, and α uses ⟨√m⟩² = 0.51. Summed over the polar modes, α is 1.06, and with a mean phonon of 10 meV the length √(ħ/2mω) is 27.1 Å. The polaron is bound by 11.0 meV, and its mass is 0.41. With the band's anisotropy, the coupling is taken to add to the polaron's mass as α = 2.06 would in a round band. By direction and band, the masses run from about 0.089 to 12 or more, so one mass stands for them only roughly. None of these numbers for the holes counts as a value, since they rest on that soft vibration.", "With so narrow a calculated gap, ε∞ and a light band's mass can be far off, and the polarons' values with them.", "The remaining notes are on the crystal's structure and ground state.", "In r²SCAN, a gap as narrow as this crystal's is often half the real one, or less."]}, "run_times": {"this_property": ["r²SCAN DFPT Γ-point phonons, permittivity and Born charges with their ground state (14 atoms, 96 k-points, 280-point k-mesh for the density and further k-points of its own for the field's response): 2.0 min on 16 vCPUs (AMD EPYC).", "r²SCAN DFPT Γ-point phonons with their ground state (14 atoms, 297 k-points): 1.8 min on 16 vCPUs (AMD EPYC).", "r²SCAN single point with band energies, 2 runs (14 atoms, 96 k-points): 13 s (bands at 99 k-points) and 21 s (bands at 189 k-points) on 16 vCPUs (AMD EPYC).", "r²SCAN single point with band energies, 3 runs (14 atoms, 96 k-points): from 17 s (bands at 1 k-point) to 20 s (bands at 17 k-points) on 4 vCPUs (AMD EPYC), summing to 54 s.", "Together these used 75 vCPU-minutes."]}}